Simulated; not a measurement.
{"formula": "Rb2U3SnS8", "space_group": "R3m", "property": "magnetic ordering temperature, exchange couplings and magnons", "method": {"name": "r²SCAN+rVV10 fit to collinear orders' energies, with a classical Monte Carlo", "program": "The DFT code and UppASD 6.0.2", "known_error": "Our tests had too few crystals with such spins to give its error."}, "notes": ["These values belong to the calculated collinear order, which may well not be the real one, and another order would have others.", "The couplings are from the energies of collinear orders, with the relaxed crystal held. 12 runs were made, in cells of up to 28 atoms. The k-meshes have 24 to 50 points.", "The Curie–Weiss temperature is much rougher than an ordering temperature, and can have the wrong sign where couplings compete.", "With the same couplings, quantum spins S would have mean-field and Curie–Weiss temperatures (S + 1)/S times as large as these classical ones.", "The remaining notes are on the crystal's structure and ground state.", "A partly filled 5f shell has several states in r²SCAN, and a calculation can end in one that is up to 0.1 eV per atom above the lowest, with another gap and another ranking of the magnetic orders.", "The ground state's moments on uranium are the spins alone, without the orbital moments that spin–orbit coupling brings. The real moments on uranium, and their order, may be quite different, or they may vanish.", "r²SCAN puts the filled 5f levels of uranium too high and the empty ones too low, so the real gap may be much wider than r²SCAN's.", "The ground state's two gaps alone don't show whether spin–orbit coupling has inverted the bands.", "r²SCAN+rVV10 can choose the wrong magnetic order, or give one to a crystal that really has none."], "caution": "Some of these results are doubtful; see the notes after them.", "values": {"curie_temperature_K": null}, "structure": {"cell": {"a": 8.094, "c": 23.879}, "sites": [["Rb", "3a", 0, 0, 0], ["Rb", "3a", 0, 0, 0.3605], ["U", "9b", 0.1645, 0.8355, 0.1959], ["Sn", "3a", 0, 0, 0.7542], ["S", "3a", 0, 0, 0.1349], ["S", "3a", 0, 0, 0.5855], ["S", "9b", 0.1637, 0.8363, 0.4662], ["S", "9b", 0.181, 0.819, 0.9212]], "relaxed_in": "r²SCAN+rVV10", "starting_structure": "a calculated one from the Alexandria database"}, "ground_state": {"method": "r²SCAN+rVV10", "program": "dft", "energy_above_hull_meV_per_atom": 83, "magnetic_order": "ferromagnetic", "kind_of_order_is_decided_in_this_method": false}, "notes_on_the_results": {"notes": ["Because of the f moments of U, none of the figures below is given as a value.", "They are fitted to E = −Σ J e·e over pairs of unit vectors, so a positive J favours parallel spins. There are 6 couplings, out to 8.3 Å, which take in those of longer bonds. Of the couplings, 3 are too small to tell from none, and taken as none. The fit misses the energies by 0.40 meV per spin, where those energies span 61 meV per spin. The spins are U 2.0 μB, by the orders' net moments. Spin–orbit coupling is left out, and the functional describes the f moments of U badly, so what follows may be far from the truth.", "The chief couplings in meV, each with the first atom's number of such neighbours: U–U +24.8 (2 at 3.99 Å), +21.1 (2 at 4.10 Å), −0.42 (4 at 7.01 Å).", "All of one atom's couplings add up to: U +90.2 meV.", "In the model this order is stable against every small turn, so no spiral, canting or other order lies lower.", "In a classical Monte Carlo (UppASD) it orders at 131 K, against 349 K in mean field. In one direction its order has next to no stiffness, since its layers or chains are hardly coupled or since couplings cancel, and a lone layer or chain of such spins never quite orders. So the Monte Carlo's figure is only an estimate: the temperature at which the order spreads across the finite sample that was simulated, or across one of its layers. Whether and where the real crystal orders would depend on its anisotropy and on quantum fluctuations, which are left out. The Curie–Weiss temperature is +349 K for these classical spins.", "Magnons, by UppASD's linear spin-wave theory without anisotropy: their band is 138 meV wide, and some spins twist almost freely, at least in one direction, so no stiffness is given for the long waves.", "The remaining notes are on the crystal's structure and ground state.", "The magnetic order is undecided, since the lowest states are too close to rank with confidence."]}, "run_times": {"this_property": ["r²SCAN+rVV10 single point, 11 runs (spin-polarised): from 19 s (28 atoms, 25 k-points) to 2.4 min (28 atoms, 24 k-points) on 16 vCPUs (Intel Xeon), summing to 12 min.", "r²SCAN+rVV10 single point (14 atoms, 50 k-points, spin-polarised): 73 s on 4 vCPUs (Intel Xeon).", "UppASD, classical Heisenberg Monte Carlo temperature scan with the model's ground state and spin waves (3 spins and 12 couplings per cell, supercells of some thousands of spins): 34 s on 16 vCPUs (AMD EPYC).", "Together these used 3.4 vCPU-hours."]}}